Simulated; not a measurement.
{"formula": "Ba2PtSe", "space_group": "P4/mmm", "property": "effective masses", "method": {"name": "r²SCAN+rVV10 without spin–orbit coupling or phonons, as the bare bands' conductivity masses, averaged over each edge's carriers at 300 K", "program": "The DFT code and BoltzTraP2 26.3.1", "known_error": "In our tests against HSE06 with spin–orbit coupling, r²SCAN's mean masses were 8% off for the electrons of 12 semiconductors and 13% off for the holes of nine, which were mostly too light."}, "notes": ["A carrier's mass is the harmonic mean over directions.", "The distance to the next band is the least at one k-point, among the states within 0.1 eV of the edge.", "Spin–orbit coupling on its heavy atoms can change the masses markedly.", "The remaining notes are on the crystal's structure and ground state.", "The gap in r²SCAN+rVV10 is typically 20 to 30% too narrow, by our tests.", "With spin–orbit coupling a gap in r²SCAN+rVV10 is usually too narrow, so it needn't be nearer the real one than the gap without."], "values": {"electron_mass_mₑ": 0.34, "electron_masses_by_direction_mₑ": {"in the ab plane": 0.23, "along c": 5.5}, "electron_density_of_states_mass_mₑ": 1.1, "effective_density_of_conduction_states_at_300_K_per_cm3": 3e+19, "conduction_bottom_at": "R", "distance_to_the_next_conduction_band_eV": 0.67, "hole_mass_mₑ": 0.41, "hole_masses_by_direction_mₑ": {"in the ab plane": 0.35, "along c": 0.62}, "hole_density_of_states_mass_mₑ": 0.66, "effective_density_of_valence_states_at_300_K_per_cm3": 1.3e+19, "valence_top_at": "R", "distance_to_the_next_valence_band_eV": 0.28}, "structure": {"cell": {"a": 4.587, "c": 6.481}, "sites": [["Ba", "1a", 0, 0, 0], ["Ba", "1d", 0.5, 0.5, 0.5], ["Pt", "1b", 0, 0, 0.5], ["Se", "1c", 0.5, 0.5, 0]], "relaxed_in": "r²SCAN+rVV10", "starting_structure": "a calculated one from the Alexandria database"}, "ground_state": {"method": "r²SCAN+rVV10", "program": "dft", "energy_above_hull_meV_per_atom": 100, "magnetic_order": "none"}, "run_times": {"this_property": ["r²SCAN+rVV10 single point with band energies, 4 runs (4 atoms, 64 k-points): from 6 s (bands at 50 k-points) to 18 s (bands at 248 k-points) on 4 vCPUs (Intel Xeon), summing to 56 s.", "r²SCAN+rVV10 single point with band energies, 2 runs (4 atoms, 64 k-points, bands at 320 k-points): 5 to 6 s each on 16 vCPUs (Intel Xeon).", "BoltzTraP2, band interpolation and Boltzmann transport (4 atoms, 5 bands, 778 irreducible k-points): 26 s on 4 vCPUs (Intel Xeon).", "Together these used 8.4 vCPU-minutes."]}}